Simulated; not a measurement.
{"subject": "A step of wet etching: the Si–C bond of Si(CH₂SiH₃)₂(OH)–CH₂SiH₃, attacked in water by water, with 3 further water molecules", "context": "The cluster is a free molecule that stands for one site of SiC or SiCO, with no lattice to hold it. The etchant is met in rinses and every aqueous bath. Clusters and etchants are crossed systematically, so this needn't be a workable etch, and one step's rate isn't a film's etch rate.", "cluster_smiles": "O[Si:1](C[SiH3])(C[SiH3])[CH2:2][SiH3]", "etchant_smiles": "[OH2:3]", "numbered_atoms": "1 is the centre, 2 leaves it, and 3 or an atom like it attacks. Protons on N, O, S and halogens are free to move, so the names are of the starting forms.", "total_charge": 0, "method": {"search": "A learned potential (OrbMol-v2), with a correction for the solvent that we fitted to DFT, searched at random for the complexes, intermediates and saddles, with protons passing directly or by way of the other molecules. It kept only paths on which the named etchant breaks the named bond, though a water may bind the centre too, and which leave the cluster's other bonds whole. So an attack by another of the molecules, on another bond or on a capping group may be faster. Most of that search ran on a quicker network that we taught to copy the potential, which then refined the lowest. All structures are closed shells, so no path by way of radicals, or of the solid's own electrons and holes, was searched.", "structures_and_vibrations": "B3LYP-D4 in PySCF, in a C-PCM continuum of water with SMD's radii (but at least 2 Å for metals), then converged the lowest candidates, followed each saddle downhill to both its ends by relaxations in short steps, and gave the vibrations, by differences of its forces. Its basis is def2-SVP on H to F, and def2-TZVP on heavier atoms without the main groups' f functions, with diffuse functions on N, chalcogens and halogens. Every structure, vibration and energy here is from DFT or beyond. ", "energies": "Final energies are single points by PySCF, in the def2-TZVPD basis with density fitting, in SMD's continuum of water at 25 °C, with SMD18's radii for Br and I and at least 2 Å for each metal. Elements past Kr have def2's scalar-relativistic core potentials, and there is no other relativity, no spin–orbit coupling and no counterpoise correction. The second continuum is C-PCM, with 1.2 times the van der Waals radii (1.32 Å for H, and at least 2.4 Å for metals) and no surface tensions. The values in a vacuum are on the same structures. There most ions with two or more negative charges don't bind their last electrons, which only the basis holds in. CCSD(T) is a composite estimate of its basis limit in a vacuum, with ωB97M-V's solvation energy added: Hartree–Fock in quadruple zeta, MP2's correlation extrapolated from triple and quadruple zeta (both by PySCF), and Psi4's DLPNO-CCSD(T) less its local MP2 in triple zeta, with its normal cut-offs, but for a tight one on pairs and looser ones on triples. The bases are jun-cc-pV(n+d)Z for H, B to F and Al to Cl, cc-pwCVnZ for the d block, and aug-cc-pwCVnZ less its highest diffuse shell for the heavier p block, with core potentials from Cu on. The d block's outer cores and the heavier p block's d shells are correlated, and other cores are frozen. On 14 small reactions of ours, the local approximation was 0.014 eV (0.6% of their mean size) from canonical CCSD(T) on average, and at most 0.04 eV (3%), and bound every complex a little too weakly.", "charges_and_bond_orders": "Charges, Wiberg's bond orders (both in intrinsic atomic orbitals) and frontier levels are ωB97M-V's in SMD. Atoms are numbered by their lines in that point's own structure, and angles are in degrees.", "free_energies": "A free energy adds to each method's energy the zero-point and thermal terms of a rigid rotor and harmonic oscillator, with Grimme's free-rotor entropy for soft modes, at 1 mol/L. Each state is the lowest arrangement that was found for it, with no symmetry number or entropy of conformers, so values are for one bond. Changes of conformer and of hydrogen bonds, the moves of protons away from an intermediate's centre or within the reactants' and products' complexes, and a metal's uptake of water are all taken to be fast.", "barriers_and_rates": "The barrier is the largest rise in free energy along the path, from the separate reactants, their complex, or any intermediate that is reached before that rise's top. B3LYP-D4, with estimated thermal terms, judges which minima off the path are so reached. But where such a minimum seemed deep enough to raise the barrier, and its way in lay within about 30 kJ/mol of that top, ωB97M-V at 25 °C settles it for all methods. Every method's barrier is along the path that is lowest by ωB97M-V, which needn't be its own lowest. Rates are Eyring's, with no tunnelling or recrossing. The continuum is that of pure water at 25 °C at every temperature, which is a rough stand-in for a hot or concentrated bath, and its own entropy is counted in the energy. Bringing molecules together costs a gas's entropy here, so a barrier from the separate reactants probably grows too fast with temperature, by roughly 15 kJ/mol in 100 K, and these rates give no reliable activation energy."}, "known_errors": "These calculations missed their check against measurements, in every method. On 31 measured rates of molecules in water, ωB97M-V's barriers are 13 kJ/mol (17%) off on average, which is over a hundredfold in rate. It orders 49 of 53 clearly different pairs of molecules' rates rightly, but its differences are about as far off as the measured ones are large. Against 19 etch rates of Si, Ge and their compounds, each taken as one site's barrier, it's 27 kJ/mol (30%) off, and orders only 16 of 21 clear pairs rightly, so it doesn't predict selectivities. Its 22 activation energies are 30 kJ/mol (51%) too low on average. No molecule tested an oxidation, fluoride's attack on Si, or any bond of Si or Ge but Si–O, and nothing tested HfO₂, ZrO₂, a low-k film or any III–V compound but AlN. In our own tests, three new searches in place of the one, with an earlier and less thorough way of following them up, moved 102 barriers by 4 kJ/mol (6%) on average, 13 of them by over 10, and by at most 26. Converging and vibrating the structures again in a triple-zeta basis on every atom moved 21 smaller cases' barriers by 1.2 kJ/mol (1.4%) on average, and by at most 4. The forces leave out the grid's response. Adding it, on a finer grid, moved 34 structures' free energies by 0.3 kJ/mol on average (0.4% of a typical barrier), and by at most 3.", "separate_reactants": {"about": "The zero of every level is the cluster alone at 1 mol/L, and the etchant together with its waters at 13.8 mol/L, which is pure water's 55.3 shared among such clusters, each in the continuum.", "cluster": {"centre": "Si2", "centre's_charge": 1.58, "centre's_neighbours": [{"atoms": "Si2–C7", "group": "CH₂(Si), which leaves", "length_ang": 1.87, "bond_order": 0.8, "charge": -1.1}, {"atoms": "Si2–O1", "group": "OH", "length_ang": 1.674, "bond_order": 0.75, "charge": -0.9, "hydrogen_bonds_accepted": 0, "angle_from_the_leaving_atom": 110}, {"atoms": "Si2–C3", "group": "CH₂(Si)", "length_ang": 1.864, "bond_order": 0.82, "charge": -1.09, "angle_from_the_leaving_atom": 111}, {"atoms": "Si2–C5", "group": "CH₂(Si)", "length_ang": 1.869, "bond_order": 0.8, "charge": -1.11, "angle_from_the_leaving_atom": 110}], "highest_filled_eV": -10.087, "lowest_empty_eV": 0.95}, "etchant_with_its_waters": {"molecules": "4 H₂O", "highest_filled_eV": -11.552}}, "mechanism": "direct: no adduct of the new group was found to lie on the path", "lowest_path_found": [{"point": "the reactants' complex", "molecules": "Si₄C₃H₁₆O + 4 H₂O", "free_energy_at_25_C_kJ_per_mol": {"ωB97M-V": 12.9, "PBE0-D3(BJ)": 8.1, "r²SCAN-D4": 8.8, "LC-ωPBE-D3(BJ)": 11.8, "ωB97M-V in C-PCM": 15.7}, "energy_without_thermal_terms_by_ωB97M-V_kJ_per_mol": -34.0, "centre": "Si2", "centre's_charge": 1.57, "centre's_neighbours": [{"atoms": "Si2–C7", "group": "CH₂(Si), which leaves", "length_ang": 1.87, "bond_order": 0.8, "charge": -1.1}, {"atoms": "Si2–O1", "group": "OH", "length_ang": 1.67, "bond_order": 0.74, "charge": -0.89, "hydrogen_bonds_accepted": 1, "angle_from_the_leaving_atom": 110}, {"atoms": "Si2–C3", "group": "CH₂(Si)", "length_ang": 1.866, "bond_order": 0.82, "charge": -1.09, "angle_from_the_leaving_atom": 111}, {"atoms": "Si2–C5", "group": "CH₂(Si)", "length_ang": 1.869, "bond_order": 0.8, "charge": -1.09, "angle_from_the_leaving_atom": 111}]}, {"point": "saddle 1", "what": "Between the two ends of its descents, Si2–O12 forms, Si2–C7 breaks and H13 moves from O1 to C7.", "unstable_mode_per_cm": "380i", "that_mode_mostly_changes": ["C7–H13"], "free_energy_at_25_C_kJ_per_mol": {"ωB97M-V": 183.3, "PBE0-D3(BJ)": 178.7, "r²SCAN-D4": 170.9, "LC-ωPBE-D3(BJ)": 192.1, "ωB97M-V in C-PCM": 187.0}, "energy_without_thermal_terms_by_ωB97M-V_kJ_per_mol": 145.4, "centre": "Si2", "centre's_charge": 1.66, "centre's_neighbours": [{"atoms": "Si2–C7", "group": "CH₂(Si), which leaves", "length_ang": 2.735, "bond_order": 0.17, "charge": -1.19}, {"atoms": "Si2–O1", "group": "OH", "length_ang": 1.66, "bond_order": 0.74, "charge": -0.91, "hydrogen_bonds_accepted": 1, "angle_from_the_leaving_atom": 71}, {"atoms": "Si2–C3", "group": "CH₂(Si)", "length_ang": 1.857, "bond_order": 0.82, "charge": -1.09, "angle_from_the_leaving_atom": 88}, {"atoms": "Si2–C5", "group": "CH₂(Si)", "length_ang": 1.858, "bond_order": 0.81, "charge": -1.1, "angle_from_the_leaving_atom": 88}, {"atoms": "Si2–O12", "group": "OH₂", "length_ang": 1.79, "bond_order": 0.52, "charge": -0.72, "hydrogen_bonds_accepted": 0, "angle_from_the_leaving_atom": 166}], "other_changing_bonds": [{"atoms": "O1–H13", "length_ang": 1.043, "bond_order": 0.63}, {"atoms": "C7–H13", "length_ang": 1.752, "bond_order": 0.17}]}, {"point": "the products' complex", "molecules": "Si₃C₂H₁₂O₂ + SiCH₆ + 3 H₂O", "free_energy_at_25_C_kJ_per_mol": {"ωB97M-V": -73.9, "PBE0-D3(BJ)": -67.5, "r²SCAN-D4": -78.3, "LC-ωPBE-D3(BJ)": -67.8, "ωB97M-V in C-PCM": -74.2}, "energy_without_thermal_terms_by_ωB97M-V_kJ_per_mol": -113.0, "centre": "Si2", "centre's_charge": 1.71, "centre's_neighbours": [{"atoms": "Si2–C7", "group": "CH₃(Si), which leaves", "length_ang": 4.484, "bond_order": 0, "charge": -0.88}, {"atoms": "Si2–O1", "group": "OH", "length_ang": 1.675, "bond_order": 0.71, "charge": -0.87, "hydrogen_bonds_accepted": 1}, {"atoms": "Si2–C3", "group": "CH₂(Si)", "length_ang": 1.857, "bond_order": 0.79, "charge": -1.12}, {"atoms": "Si2–C5", "group": "CH₂(Si)", "length_ang": 1.857, "bond_order": 0.8, "charge": -1.12}, {"atoms": "Si2–O9", "group": "OH", "length_ang": 1.643, "bond_order": 0.79, "charge": -0.92, "hydrogen_bonds_accepted": 0}]}], "barrier": {"at_25_C_kJ_per_mol": {"ωB97M-V": 183.3, "PBE0-D3(BJ)": 178.7, "r²SCAN-D4": 170.9, "LC-ωPBE-D3(BJ)": 192.1, "ωB97M-V in C-PCM": 187.0}, "range_over_the_methods_kJ_per_mol": 21.2, "that_range_as_percent_of_ωB97M-V's_barrier": 12, "by_ωB97M-V_it_runs": "from the separate reactants to saddle 1", "its_parts_by_ωB97M-V_kJ_per_mol": {"energy_in_a_vacuum": 179.1, "the_continuum": -33.8, "zero_point_energy": -5.0, "thermal_enthalpy": 0.3, "minus_T_times_entropy": 42.6}, "the_same_rise_by_the_structures'_B3LYP-D4_kJ_per_mol": 194.1}, "rates": [{"celsius": 25, "barrier_by_ωB97M-V_kJ_per_mol": 183.3, "log10_of_the_rate_per_second_in_pure_water": {"ωB97M-V": -19.3, "PBE0-D3(BJ)": -18.5, "r²SCAN-D4": -17.1, "LC-ωPBE-D3(BJ)": -20.9, "ωB97M-V in C-PCM": -20.0}}, {"celsius": 80, "barrier_by_ωB97M-V_kJ_per_mol": 192.1, "log10_of_the_rate_per_second_in_pure_water": {"ωB97M-V": -15.5, "PBE0-D3(BJ)": -14.9, "r²SCAN-D4": -13.7, "LC-ωPBE-D3(BJ)": -16.9, "ωB97M-V in C-PCM": -16.1}}, {"celsius": 160, "barrier_by_ωB97M-V_kJ_per_mol": 205.1, "log10_of_the_rate_per_second_in_pure_water": {"ωB97M-V": -11.8, "PBE0-D3(BJ)": -11.2, "r²SCAN-D4": -10.3, "LC-ωPBE-D3(BJ)": -12.8, "ωB97M-V in C-PCM": -12.2}}], "another_path": {"mechanism": "dissociative: the bond breaks before the new group binds", "points": ["the reactants' complex", {"point": "saddle 2", "what": "Between the two ends of its descents, Si2–C7 breaks, H29 moves from O1 to O9, H35 moves from O9 to O12 and H36 moves from O12 to C7.", "unstable_mode_per_cm": "1327i", "that_mode_mostly_changes": ["O12–H36", "C7–H36"], "free_energy_at_25_C_kJ_per_mol": {"ωB97M-V": 203.0, "PBE0-D3(BJ)": 187.2, "r²SCAN-D4": 174.3, "LC-ωPBE-D3(BJ)": 200.8, "ωB97M-V in C-PCM": 208.5}, "energy_without_thermal_terms_by_ωB97M-V_kJ_per_mol": 156.8, "centre": "Si2", "centre's_charge": 1.58, "centre's_neighbours": [{"atoms": "Si2–C7", "group": "CH₂(Si), which leaves", "length_ang": 2.014, "bond_order": 0.5, "charge": -1.1}, {"atoms": "Si2–O1", "group": "O", "length_ang": 1.595, "bond_order": 1.0, "charge": -1.05, "hydrogen_bonds_accepted": 2, "angle_from_the_leaving_atom": 112}, {"atoms": "Si2–C3", "group": "CH₂(Si)", "length_ang": 1.87, "bond_order": 0.8, "charge": -1.1, "angle_from_the_leaving_atom": 102}, {"atoms": "Si2–C5", "group": "CH₂(Si)", "length_ang": 1.869, "bond_order": 0.79, "charge": -1.1, "angle_from_the_leaving_atom": 104}], "other_changing_bonds": [{"atoms": "C7–H36", "length_ang": 1.384, "bond_order": 0.41}, {"atoms": "O12–H36", "length_ang": 1.28, "bond_order": 0.38}]}, {"point": "intermediate 1", "what": "an intermediate with the bond broken and nothing in its place", "molecules": "Si₃C₂H₁₀O + SiCH₆ + 4 H₂O", "free_energy_at_25_C_kJ_per_mol": {"ωB97M-V": 119.1, "PBE0-D3(BJ)": 115.2, "r²SCAN-D4": 106.1, "LC-ωPBE-D3(BJ)": 126.8, "ωB97M-V in C-PCM": 126.7}, "energy_without_thermal_terms_by_ωB97M-V_kJ_per_mol": 79.3, "centre": "Si2", "centre's_charge": 1.6, "centre's_neighbours": [{"atoms": "Si2–C7", "group": "CH₃(Si), which leaves", "length_ang": 3.772, "bond_order": 0, "charge": -0.88}, {"atoms": "Si2–O1", "group": "O", "length_ang": 1.56, "bond_order": 1.16, "charge": -1.0, "hydrogen_bonds_accepted": 2, "angle_from_the_leaving_atom": 74}, {"atoms": "Si2–C3", "group": "CH₂(Si)", "length_ang": 1.84, "bond_order": 0.85, "charge": -1.11, "angle_from_the_leaving_atom": 81}, {"atoms": "Si2–C5", "group": "CH₂(Si)", "length_ang": 1.842, "bond_order": 0.84, "charge": -1.11, "angle_from_the_leaving_atom": 136}], "imaginary_modes_counted_as_real_per_cm": ["14i"]}, {"point": "held point 1", "what": "No lower saddle was found for this part, in which Si2–O9 forms, H13 moves from O11 to O10, H29 moves from O9 to O11 and H31 moves from O10 to O1. In its place this is the structure relaxed with Si2–O9 held apart, from which DFT falls to the bonded side when it's let go.", "force_left_on_that_bond_eV_per_ang": 0.05, "free_energy_at_25_C_kJ_per_mol": {"ωB97M-V": 125.5, "PBE0-D3(BJ)": 125.6, "r²SCAN-D4": 114.6, "LC-ωPBE-D3(BJ)": 134.7, "ωB97M-V in C-PCM": 130.4}, "energy_without_thermal_terms_by_ωB97M-V_kJ_per_mol": 84.7, "centre": "Si2", "centre's_charge": 1.6, "centre's_neighbours": [{"atoms": "Si2–C7", "group": "CH₃(Si), which leaves", "length_ang": 3.728, "bond_order": 0, "charge": -0.89}, {"atoms": "Si2–O1", "group": "O", "length_ang": 1.56, "bond_order": 1.18, "charge": -1.01, "hydrogen_bonds_accepted": 2, "angle_from_the_leaving_atom": 75}, {"atoms": "Si2–C3", "group": "CH₂(Si)", "length_ang": 1.84, "bond_order": 0.84, "charge": -1.11, "angle_from_the_leaving_atom": 137}, {"atoms": "Si2–C5", "group": "CH₂(Si)", "length_ang": 1.843, "bond_order": 0.84, "charge": -1.11, "angle_from_the_leaving_atom": 75}, {"atoms": "Si2–O9", "group": "OH₂", "length_ang": 3.368, "bond_order": 0, "charge": -0.79, "hydrogen_bonds_accepted": 1, "angle_from_the_leaving_atom": 128}]}, "the products' complex"], "barrier_at_25_C_kJ_per_mol": {"ωB97M-V": 203.0, "PBE0-D3(BJ)": 187.2, "r²SCAN-D4": 174.3, "LC-ωPBE-D3(BJ)": 200.8, "ωB97M-V in C-PCM": 208.5}}, "net_reaction": {"about": "That bond's reaction with the neutral reagent, between separate molecules in the continuum with no explicit water, each at 1 mol/L but for water, which is pure. Against eight measured equilibria, ωB97M-V's net reactions are 28 kJ/mol (109%) too favourable for the four in which HF replaces a borate's OH, and 6 (47%) off on average for the rest.", "smiles": "O + O[Si](C[SiH3])(C[SiH3])C[SiH3] >> C[SiH3] + O[Si](O)(C[SiH3])C[SiH3]", "free_energy_at_25_C_kJ_per_mol": {"ωB97M-V": -98.0, "PBE0-D3(BJ)": -89.2, "r²SCAN-D4": -102.1, "LC-ωPBE-D3(BJ)": -88.0, "CCSD(T)": -96.6, "ωB97M-V in C-PCM": -104.8}, "energy_without_thermal_terms_by_ωB97M-V_kJ_per_mol": -82.4}, "other_saddles_or_held_points": {"about": "These are the structures' own B3LYP-D4 energies, with no thermal terms, above the reactants' complex. None is on the paths above.", "list": [{"between": ["the reactants' complex", "an adduct"], "is_a_saddle": true, "energy_kJ_per_mol": 134.5, "changing_bonds_ang": ["Si–O 2.02"]}, {"between": ["the reactants' complex", "an adduct"], "is_a_saddle": true, "energy_kJ_per_mol": 143.2, "changing_bonds_ang": ["Si–O 1.95", "O–H 1.14", "O–H 1.37", "O–H 1.09", "O–H 1.28"]}, {"between": ["the products' complex", "an adduct"], "is_a_saddle": true, "energy_kJ_per_mol": 193.1, "changing_bonds_ang": ["O–H 1.51", "Si–C 2.68", "C–H 1.93", "O–H 1.04"]}]}, "starts_in_the_search": 8464, "series": ["Si(OH)–CH₂SiH₃, with OH or CH₂SiH₃ on the centre, in which what changes is the number of CH₂SiH₃ groups on the centre", "Si(CH₂SiH₃)₂(OH)–CH₂SiH₃ with each etchant"], "structures_ang": {"the separate cluster": ["O -0.189 2.246 0.253", "Si -0.219 0.607 -0.087", "C 0.137 0.495 -1.913", "Si 1.801 1.100 -2.511", "C 1.088 -0.270 0.922", "Si 1.288 -2.107 0.639", "C -1.911 -0.087 0.301", "Si -2.446 -0.092 2.092", "H -0.343 2.523 1.168", "H 0.032 -0.563 -2.215", "H -0.650 1.054 -2.450", "H 1.996 2.541 -2.203", "H 2.907 0.342 -1.869", "H 1.934 0.930 -3.983", "H 0.870 -0.115 1.994", "H 2.064 0.210 0.727", "H 0.027 -2.834 0.941", "H 1.649 -2.390 -0.776", "H 2.359 -2.673 1.503", "H -1.952 -1.128 -0.069", "H -2.654 0.486 -0.283", "H -3.862 -0.523 2.236", "H -1.604 -1.017 2.895", "H -2.323 1.266 2.688"], "the reactants' complex": ["O -1.314 -0.582 -0.294", "Si 0.122 -0.610 0.559", "C 1.019 -2.137 -0.027", "Si 0.047 -3.734 -0.055", "C 1.110 0.930 0.174", "Si 2.781 1.101 0.993", "C -0.237 -0.719 2.392", "Si -1.060 0.749 3.203", "O 0.261 1.287 -3.558", "O -0.870 3.152 -1.899", "O -1.138 -0.989 -2.985", "O -2.678 1.711 -0.454", "H -0.676 -1.825 -3.147", "H 1.401 -1.952 -1.047", "H 1.901 -2.284 0.621", "H -0.591 -4.002 1.261", "H -1.025 -3.694 -1.083", "H 0.929 -4.891 -0.370", "H 1.262 0.969 -0.919", "H 0.509 1.817 0.442", "H 2.660 1.074 2.475", "H 3.436 2.383 0.617", "H 3.688 -0.006 0.592", "H 0.717 -0.902 2.919", "H -0.869 -1.607 2.567", "H -2.363 1.062 2.558", "H -0.207 1.962 3.108", "H -1.322 0.492 4.645", "H -1.844 0.262 -0.297", "H 1.184 1.135 -3.303", "H -0.173 3.445 -1.291", "H -1.216 -0.924 -2.001", "H -2.037 2.286 -0.950", "H -0.429 2.487 -2.487", "H -2.780 2.130 0.414", "H -0.198 0.427 -3.377"], "saddle 1": ["O 1.037 -0.531 -0.759", "Si 0.067 0.507 0.098", "C 0.697 2.203 0.515", "Si 2.155 2.780 -0.506", "C -1.224 -0.200 1.232", "Si -1.923 -1.873 0.767", "C 1.974 -0.498 1.782", "Si 1.900 -2.177 2.485", "O -2.859 2.656 -0.939", "O 0.329 -2.449 -2.523", "O -1.653 -0.723 -3.067", "O -0.940 0.962 -1.310", "H 1.587 -0.768 0.095", "H -0.130 2.921 0.361", "H 0.977 2.251 1.578", "H 2.495 4.192 -0.187", "H 1.852 2.706 -1.960", "H 3.360 1.952 -0.244", "H -2.069 0.514 1.262", "H -0.820 -0.267 2.254", "H -2.783 -2.400 1.861", "H -2.762 -1.767 -0.456", "H -0.860 -2.872 0.501", "H 3.012 -0.183 1.569", "H 1.546 0.228 2.494", "H 2.733 -2.505 3.700", "H 2.305 -3.230 1.499", "H 0.510 -2.534 2.910", "H -2.535 3.572 -0.906", "H -3.269 2.508 -0.071", "H 0.673 -1.793 -1.862", "H 1.014 -2.511 -3.206", "H -2.495 -1.124 -2.801", "H -0.975 -1.446 -2.973", "H -1.689 1.634 -1.171", "H -1.239 0.265 -2.021"], "the products' complex": ["O 0.825 -1.149 -0.010", "Si 0.996 0.513 -0.132", "C 0.821 1.106 1.619", "Si 2.070 0.496 2.871", "C 2.631 0.919 -0.912", "Si 3.118 2.725 -0.988", "C -2.392 -2.085 -1.503", "Si -1.506 -1.646 -3.088", "O -0.159 1.148 -1.114", "O -2.681 1.295 -0.188", "O -0.882 -2.206 1.866", "O -2.760 -0.229 2.070", "H -1.306 -2.988 1.481", "H -0.187 0.828 1.977", "H 0.860 2.210 1.611", "H 3.452 0.861 2.464", "H 1.817 1.095 4.208", "H 2.012 -0.982 3.016", "H 2.629 0.522 -1.943", "H 3.422 0.377 -0.363", "H 4.464 2.889 -1.597", "H 2.150 3.507 -1.801", "H 3.158 3.321 0.374", "H -2.119 -3.102 -1.177", "H -3.484 -2.049 -1.648", "H -0.029 -1.708 -2.914", "H -1.865 -2.597 -4.176", "H -1.859 -0.279 -3.550", "H -1.098 1.180 -0.789", "H -2.124 -1.381 -0.703", "H -3.300 0.881 -0.807", "H -2.726 0.735 0.631", "H 0.900 -1.677 -0.819", "H -0.260 -1.886 1.171", "H -2.077 -0.945 2.021", "H -2.510 0.304 2.840"], "saddle 2": ["O -0.900 0.079 1.182", "Si 0.212 -0.802 0.454", "C -0.330 -2.568 0.164", "Si -2.069 -2.807 -0.480", "C 1.894 -0.744 1.266", "Si 1.965 -1.290 3.053", "C 0.552 -0.164 -1.426", "Si 1.387 0.766 -2.863", "O 0.161 2.184 2.252", "O -1.438 3.275 -1.228", "O -2.824 1.226 -0.168", "O 0.806 2.234 -0.321", "H -0.006 2.699 -0.698", "H -0.267 -3.089 1.137", "H 0.381 -3.074 -0.512", "H -3.074 -2.402 0.536", "H -2.310 -1.998 -1.705", "H -2.323 -4.232 -0.827", "H 2.287 0.287 1.212", "H 2.585 -1.381 0.686", "H 1.471 -2.685 3.205", "H 1.135 -0.417 3.923", "H 3.360 -1.248 3.569", "H -0.443 -0.382 -1.850", "H 1.192 -1.059 -1.543", "H 2.784 1.096 -2.500", "H 0.638 2.000 -3.189", "H 1.380 -0.136 -4.039", "H -0.346 1.357 1.953", "H -0.512 2.862 2.412", "H -1.473 3.238 -2.196", "H -2.019 2.528 -0.912", "H -2.095 0.745 0.342", "H -3.147 0.585 -0.818", "H 0.676 2.289 0.675", "H 0.710 1.030 -0.744"], "intermediate 1": ["O -0.359 0.971 -0.316", "Si -0.036 -0.091 -1.412", "C -1.244 -1.444 -1.720", "Si -2.824 -0.936 -2.613", "C 1.109 0.320 -2.795", "Si 2.732 1.166 -2.370", "C 0.253 -1.908 1.881", "Si 1.717 -1.414 0.860", "O -2.499 0.890 1.263", "O 0.983 1.566 3.647", "O -1.644 0.572 3.833", "O 1.040 2.734 1.102", "H -1.595 -0.379 4.014", "H -1.539 -1.878 -0.749", "H -0.751 -2.232 -2.314", "H -3.593 0.028 -1.787", "H -3.664 -2.133 -2.864", "H -2.501 -0.295 -3.913", "H 0.540 0.989 -3.470", "H 1.318 -0.604 -3.362", "H 3.515 1.413 -3.606", "H 2.486 2.463 -1.691", "H 3.533 0.303 -1.464", "H -0.170 -2.855 1.512", "H 0.564 -2.046 2.929", "H 2.336 -0.126 1.223", "H 1.242 -1.221 -0.585", "H 2.739 -2.476 0.708", "H -1.709 0.897 0.652", "H 0.069 1.211 3.715", "H 1.025 1.974 2.752", "H -1.976 0.635 2.900", "H 0.558 2.082 0.521", "H -0.524 -1.131 1.848", "H 1.932 2.786 0.730", "H -3.061 0.170 0.939"], "held point 1": ["O -1.395 0.195 0.043", "Si 0.148 0.280 0.259", "C 0.958 -0.592 1.662", "Si 1.703 -2.297 1.359", "C 1.258 0.791 -1.119", "Si 2.856 1.687 -0.708", "C -0.897 3.768 -0.539", "Si -0.544 3.235 1.201", "O -0.075 -2.451 -1.699", "O -2.845 -1.673 1.242", "O -1.874 -3.818 -0.128", "O -1.993 -0.563 -2.529", "H -2.259 -3.069 0.397", "H 1.791 0.045 2.010", "H 0.237 -0.673 2.493", "H 0.652 -3.326 1.198", "H 2.535 -2.657 2.537", "H 2.575 -2.285 0.159", "H 0.675 1.399 -1.831", "H 1.527 -0.145 -1.643", "H 3.696 0.861 0.195", "H 2.569 2.978 -0.032", "H 3.617 1.964 -1.952", "H -1.474 4.708 -0.523", "H 0.041 3.945 -1.088", "H 0.289 1.959 1.175", "H 0.319 4.177 1.951", "H -1.743 2.874 1.988", "H -0.672 -3.008 -1.141", "H -3.775 -1.492 1.043", "H -2.332 -0.929 0.811", "H -1.395 -4.354 0.522", "H -1.888 -0.177 -1.626", "H -1.485 3.006 -1.071", "H -1.339 -1.291 -2.500", "H 0.537 -3.072 -2.118"]}, "run_times": ["search by a learned potential (OrbMol-v2) plus a model of solvation (36 atoms): 865 s on 32 vCPUs (AMD EPYC).", "convergence of saddles, with the descents to their ends, by B3LYP-D4 in C-PCM water, in PySCF, 7 runs (36 atoms): 666 to 1,326 s each on 16 vCPUs (AMD EPYC, Intel Xeon).", "relaxation of the lowest candidates by B3LYP-D4 in C-PCM water, in PySCF, 3 runs (36 atoms): 601 to 1,022 s each on 16 vCPUs (AMD EPYC).", "vibrations by B3LYP-D4 in C-PCM water, in PySCF, 6 runs (36 atoms): 800 to 1,174 s each on 32 vCPUs (AMD EPYC).", "def2-TZVPD single points in PySCF, in four functionals in SMD water, and in ωB97M-V also in C-PCM and a vacuum, 7 runs (36 atoms): 750 to 1,147 s each on 8 vCPUs (AMD EPYC, Intel Xeon).", "search by a learned potential (OrbMol-v2) plus a model of solvation, 3 runs (12 to 24 atoms): 43 to 287 s each on 16 vCPUs (AMD EPYC).", "relaxation of the lowest candidates by B3LYP-D4 in C-PCM water, in PySCF, 2 runs (19 to 24 atoms): 153 to 377 s each on 8 vCPUs (AMD EPYC).", "vibrations by B3LYP-D4 in C-PCM water, in PySCF, 2 runs (19 to 24 atoms): 228 to 740 s each on 16 vCPUs (AMD EPYC).", "relaxation of the lowest candidates by B3LYP-D4 in C-PCM water, in PySCF, 3 runs (3 to 12 atoms): 17 to 133 s each on 4 vCPUs (AMD EPYC, Intel Xeon).", "vibrations by B3LYP-D4 in C-PCM water, in PySCF, 3 runs (3 to 12 atoms): 7 to 235 s each on 4 vCPUs (AMD EPYC, Intel Xeon).", "search by a learned potential (OrbMol-v2) plus a model of solvation, 2 runs (3 to 8 atoms): 10 to 21 s each on 4 vCPUs (AMD EPYC, Intel Xeon).", "def2-TZVPD single points in PySCF, in four functionals in SMD water, and in ωB97M-V also in C-PCM and a vacuum, 5 runs (3 to 24 atoms): 18 to 448 s each on 4 vCPUs (AMD EPYC, Intel Xeon)."]}